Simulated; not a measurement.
{"formula": "BaRhAl11", "space_group": "C2/m", "property": "plasma frequency and Fermi velocity", "method": {"name": "r²SCAN", "program": "The DFT code and BoltzTraP2 26.3.1", "known_error": "In our tests on 28 metals, its plasma frequencies missed the measured ones by 13% in the median and were mostly too high, most of all in the magnets Fe and FeSn, at 1.7 and 2.6 times the measured."}, "notes": ["BoltzTraP2 interpolated the bands from 5392 irreducible k-points. The sums over the Fermi surface are at 300 K, without spin–orbit coupling. The plasma frequency is Drude's, unscreened. All electrons are taken to have one mean free path λ, which isn't calculated. Correlations that make electrons heavier are left out."], "values": {"plasma_frequency_eV": 5.41, "rms_fermi_velocity_1e5_m_per_s": 7.65, "resistivity_times_mean_free_path_1e-16_ohm_m2": 13.9, "lowest_plasma_frequency_eV": 4.06, "highest_plasma_frequency_eV": 6.47, "resistivity_times_mean_free_path_along_best_axis_1e-16_ohm_m2": 10.3, "resistivity_times_mean_free_path_along_worst_axis_1e-16_ohm_m2": 20.7}, "structure": {"cell": {"a": 5.2, "b": 12.895, "c": 7.364, "beta": 109.74}, "sites": [["Ba", "2a", 0, 0, 0], ["Rh", "2d", 0, 0.5, 0.5], ["Al", "2c", 0, 0, 0.5], ["Al", "4e", 0.25, 0.25, 0], ["Al", "8j", 0.1161, 0.3853, 0.2447], ["Al", "8j", 0.1817, 0.1755, 0.3609]], "relaxed_in": "r²SCAN", "starting_structure": "a calculated one from the Alexandria database"}, "ground_state": {"method": "r²SCAN", "program": "dft", "energy_above_hull_meV_per_atom": 77, "magnetic_order": "none"}, "notes_on_the_results": {"notes": ["The plasma frequency is 6.47 eV at 15° from the normal to the ab plane, 5.44 at 15° from a and 4.06 along b, with a root mean square of 5.41. On their own k-mesh, these sums have 0.34 states per eV and atom at the Fermi level.", "The resistivity times λ is 10.3 × 10⁻¹⁶ Ω m² at 17° from the normal to the ab plane, 14.3 at 17° from a and 20.7 along b, with a harmonic mean of 13.9."]}, "run_times": {"this_property": ["r²SCAN single point with band energies, 12 runs (13 atoms, 240 k-points): from 8 s (bands at 114 k-points) to 31 s (bands at 1,797 k-points) on 16 vCPUs, summing to 3.5 min.", "BoltzTraP2, band interpolation and Boltzmann transport, 4 runs (13 atoms, 7 bands): from 5 s (114 irreducible k-points) to 21 s (1,918 irreducible k-points) on 4 vCPUs (AMD EPYC), summing to 43 s.", "BoltzTraP2, band interpolation and Boltzmann transport (13 atoms, 7 bands, 5,392 irreducible k-points): 62 s on 32 vCPUs (AMD EPYC).", "Together these used 92 vCPU-minutes."]}}